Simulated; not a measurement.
{"formula": "YScAu6", "space_group": "Pmm2", "property": "surface energy and work function", "of": {"face": "(1 0 0)", "terminations": ["ScAu3, with YAu3 at 2.46 Å beneath it as cut", "YAu3, with ScAu3 at 2.46 Å beneath it as cut"]}, "method": {"name": "r²SCAN on a slab", "program": "dft", "known_error": "In our r²SCAN tests, work functions were 0.2 eV too low on average and up to 0.7 (37 faces of 16 crystals), and five elements' mean surface energies within 21% of measurement; compounds' are untested."}, "notes": ["The surface stress is rough: in our test on one face of a metal, it went from 0.8 to 1.9 N/m with the mesh and the thickness.", "The slab's two sides differ, so its energy and stress are their means, and any pair of numbers is in the order of the terminations.", "The slab is bare and stoichiometric. A learned potential (PET-OMat) chose its cut and starting positions, from which r²SCAN relaxed it, with its middle held. A reconstruction may have been missed, and no other thickness was tried.", "The values leave out spin–orbit coupling."], "structure": {"cell": {"a": 4.92, "b": 6.085, "c": 5.051}, "sites": [["Y", "1a", 0, 0, 0], ["Sc", "1d", 0.5, 0.5, 0.3133], ["Au", "1b", 0, 0.5, 0.0024], ["Au", "1c", 0.5, 0, 0.3328], ["Au", "2g", 0, 0.2637, 0.4958], ["Au", "2h", 0.5, 0.2559, 0.8218]], "relaxed_in": "r²SCAN", "starting_structure": "a calculated one from the Open Quantum Materials Database", "slab": {"atoms": 24, "thickness_A": 14.8, "surface_cell": {"a": 5.05, "b": 6.08, "gamma": 90.0}}}, "values": {"mean_surface_energy_J_per_m2": 1.1, "work_function_eV": [4.37, 4.01], "mean_tensile_surface_stress_averaged_over_directions_N_per_m": 1.9, "outer_atoms_move_out_from_slab_middle_A": [{"Sc": -0.19, "Au": {"least": -0.05, "greatest": 0.11}}, {"Y": -0.03, "Au": -0.02}]}, "ground_state": {"method": "r²SCAN", "program": "dft", "energy_above_hull_meV_per_atom": 13, "magnetic_order": "none"}, "notes_on_the_results": {"notes": ["The cut breaks 19.5 Au–Au (2.96 to 3.05 Å), 9.8 Sc–Au (2.92 to 2.99 Å) and 9.8 Y–Au (2.98 to 3.05 Å) bonds per nm², for the two new faces together."]}, "run_times": {"this_property": ["The learned potential PET-OMat, first guess at the structure, which DFT may not use (8 atoms): 12 s on 4 vCPUs (AMD EPYC).", "The learned potential PET-OMat, screening and relaxations of candidate slabs, 3 runs (at most 112 atoms): from 30 s (1 face) to 2.5 min (13 faces) on 16 vCPUs, summing to 3.7 min.", "r²SCAN relaxation in a fixed cell, 5 runs (cell with vacuum): from 58 s (24 atoms, 48 k-points, 4 steps) to 4.4 min (48 atoms, 32 k-points, 6 steps) on 16 vCPUs (Intel Xeon), summing to 12 min.", "r²SCAN single point, 9 runs: from 13 s (8 atoms, 11×11×11 k-mesh) to 3.1 min (48 atoms, 66 k-points, cell with vacuum) on 16 vCPUs, summing to 9.3 min.", "Together these used 6.8 vCPU-hours.", "These runs were for 5 cuts of its faces together."]}}